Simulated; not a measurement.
{"formula": "ScPdCuSi2", "space_group": "I-4m2", "property": "plasma frequency and Fermi velocity", "method": {"name": "r²SCAN", "program": "The DFT code and BoltzTraP2 26.3.1", "known_error": "In our tests on 28 metals, its plasma frequencies missed the measured ones by 13% in the median and were mostly too high, most of all in the magnets Fe and FeSn, at 1.7 and 2.6 times the measured."}, "notes": ["BoltzTraP2 interpolated the bands from 264 irreducible k-points. The sums over the Fermi surface are at 300 K, without spin–orbit coupling. The plasma frequency is Drude's, unscreened. All electrons are taken to have one mean free path λ, which isn't calculated. Correlations that make electrons heavier are left out."], "values": {"plasma_frequency_eV": 5.36, "rms_fermi_velocity_1e5_m_per_s": 7.41, "resistivity_times_mean_free_path_1e-16_ohm_m2": 13.0, "lowest_plasma_frequency_eV": 4.79, "highest_plasma_frequency_eV": 6.34, "resistivity_times_mean_free_path_along_best_axis_1e-16_ohm_m2": 9.29, "resistivity_times_mean_free_path_along_worst_axis_1e-16_ohm_m2": 16.3}, "structure": {"cell": {"a": 3.876, "c": 10.164}, "sites": [["Sc", "2a", 0, 0, 0], ["Pd", "2c", 0, 0.5, 0.25], ["Cu", "2d", 0, 0.5, 0.75], ["Si", "4e", 0, 0, 0.3886]], "relaxed_in": "r²SCAN", "starting_structure": "a calculated one from the Alexandria database"}, "ground_state": {"method": "r²SCAN", "program": "dft", "energy_above_hull_meV_per_atom": 0, "magnetic_order": "none"}, "notes_on_the_results": {"notes": ["The plasma frequency is 4.79 eV in the ab plane and 6.34 along c, with a root mean square of 5.36. On their own k-mesh, these sums have 0.31 states per eV and atom at the Fermi level.", "The resistivity times λ is 16.3 × 10⁻¹⁶ Ω m² in the ab plane and 9.29 along c, with a harmonic mean of 13.0."]}, "run_times": {"this_property": ["r²SCAN single point with band energies, 3 runs (5 atoms, 576 k-points): from 13 s (bands at 100 k-points) to 22 s (bands at 264 k-points) on 4 vCPUs (AMD EPYC), summing to 56 s.", "BoltzTraP2, band interpolation and Boltzmann transport, 2 runs (5 atoms, 3 bands): 5 s (100 irreducible k-points) and 6 s (264 irreducible k-points) on 4 vCPUs (AMD EPYC).", "Together these used 4.5 vCPU-minutes."]}}